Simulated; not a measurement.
{"formula": "GaUCl6", "space_group": "C2/m", "property": "refractive index and optical absorption", "method": {"name": "r²SCAN+rVV10 by independent particles, moved to HSE06's gap, without excitons, local fields, phonons or spin–orbit coupling", "program": "dft", "known_error": "We have no test on magnets, and in our tests on 54 other crystals with direct gaps over 1.2 eV, it missed the refractive index measured below the gap by 3% on average."}, "notes": ["Spin–orbit coupling, which is left out, splits a partly filled f shell, and may change the gap and this spectrum markedly.", "The onsets share the error of HSE06's gap. We have no test on such magnets, and in our tests on four magnetic dioxides of actinides HSE06 missed the measured gap by 0.3 eV on average.", "The remaining notes are on the crystal's structure and ground state.", "A partly filled 5f shell has several states in r²SCAN, and a calculation can end in one that is up to 0.1 eV per atom above the lowest, with another gap and another ranking of the magnetic orders. In our tests against measurement, r²SCAN bound uranium's fluorides and chlorides too strongly, by 0.06 to 0.24 eV per atom, and most at its highest valences.", "The ground state's moments on uranium are the spins alone, without the orbital moments that spin–orbit coupling brings. The real moments on uranium, and their order, may be quite different, or they may vanish.", "r²SCAN puts the filled 5f levels of uranium too high and the empty ones too low, so the real gap may be much wider than r²SCAN's, as it was by 1.5 to 2 eV in our tests of three dioxides.", "With spin–orbit coupling a gap in r²SCAN+rVV10 is usually too narrow, so it needn't be nearer the real one than the gap without.", "r²SCAN+rVV10 can choose the wrong magnetic order, or give one to a crystal that really has none."], "values": {"refractive_index_at_long_wavelengths": 2.07, "electronic_permittivity": 4.27, "refractive_index_at_589_nm": 2.35, "refractive_index_at_589_nm_by_polarisation": {"along b": 2.0, "at 48° from c": 2.32, "at 34° from a": 2.68}, "birefringence_at_long_wavelengths": 0.275, "birefringence_at_589_nm": 0.686, "abbe_number": null, "onset_of_direct_absorption_at_1_per_μm_eV": 2.29, "onset_above_band_gap_eV": 0.04, "onset_of_direct_absorption_at_10_per_μm_eV": 2.45, "direct_absorption_at_589_nm_per_μm": 0, "efficiency_of_an_ideal_solar_cell_0.5_μm_thick_by_direct_absorption_percent": 16.4}, "structure": {"cell": {"a": 6.938, "b": 10.63, "c": 6.663, "beta": 104.55}, "sites": [["Ga", "2a", 0, 0, 0], ["U", "2d", 0, 0.5, 0.5], ["Cl", "4i", 0.2397, 0, 0.7054], ["Cl", "8j", 0.1996, 0.336, 0.7419]], "relaxed_in": "r²SCAN+rVV10", "starting_structure": "a calculated one from the Alexandria database"}, "ground_state": {"method": "r²SCAN+rVV10", "program": "dft", "energy_above_hull_meV_per_atom": 160, "magnetic_order": "antiferromagnetic"}, "notes_on_the_results": {"notes": ["Every transition is moved up by 0.72 eV, which makes the least direct gap 2.26 eV, as in HSE06. That is also its band gap.", "The transition across r²SCAN+rVV10's least direct gap is forbidden or nearly so: its Kane energy 2|p|²/m is under 0.01 eV. No transition at that point up to 3.0 eV higher has a mean Kane energy of 1 eV.", "Some polarisation reaches 1 per μm at 2.27 eV, and at 2.71 eV all of them do, a spread of 0.44 eV. The first polarisation lies at 37° from c and the last along b, 90° apart.", "Up to 9 eV, the mean ε₂, smoothed by 0.1 eV, has 5 peaks, of which the lowest in energy and the most prominent are 3.8 at 2.6 eV, 3.1 at 4.0 eV, 4.9 at 6.1 eV and 4.2 at 8.0 eV.", "The mean index rises by 0.2778 from 656 to 486 nm, for an Abbe number of 4.9, which doesn't count, since the crystal absorbs at or near those wavelengths.", "Sunlight (AM1.5G) offers 9.7 mA/cm² above the band gap of 2.26 eV, of which a film 500 nm thick on a mirror, with no reflection at its front, absorbs 9.1. With only the radiative loss of a perfect absorber with that gap, a film's efficiency would be 16.4%.", "In a magnet one shift for all transitions is crude, and those within an ion's own shell, which colour many such crystals, are missing. Local fields would lower the index and the absorption most for light polarised perpendicular to its layers. In our tests on four layered semiconductors, that index less the one within the layers was 0.2 to 0.6 too high, so a large birefringence may be half the real one, and a small one many times too small or of the wrong sign. With uranium, spin–orbit coupling could lower the edge by anything from almost nothing to about 1.2 eV, and no value from this spectrum is corrected for that. If p, d or f levels of uranium form a band edge, spin–orbit coupling mixes them, which can brighten a weak or forbidden transition, though not one that parity forbids, and can shrink the spread between polarisations. r²SCAN+rVV10 misplaces the f levels of uranium, so the transitions from or to them are unreliable."]}, "run_times": {"this_property": ["HSE06 single point with band energies, 2 runs (16 atoms, 18 k-points, bands at 9 k-points, spin-polarised): 11 min each on 16 vCPUs.", "PBEsol+U single point, 2 runs (16 atoms, 9 k-points, spin-polarised): 10 to 12 s each on 4 vCPUs (Intel Xeon).", "PBEsol+U search for the lowest filling of the orbitals (16 atoms, 9 k-points, spin-polarised, light settings): 50 s on 4 vCPUs (Intel Xeon).", "r²SCAN+rVV10 single point with independent-particle optics, 2 runs (16 atoms, 90 k-points, spin-polarised): 1.8 min (1 k-point for the optics, 55 empty bands) and 23 min (108 empty bands, k·p interpolation between the k-points) on 16 vCPUs (Intel Xeon).", "Together these used 12 vCPU-hours."]}}